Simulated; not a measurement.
{"formula": "MoRuRhIr", "space_group": "Pmmm", "property": "plasma frequency and Fermi velocity", "method": {"name": "r²SCAN", "program": "The DFT code and BoltzTraP2 26.3.1", "known_error": "In our tests on 28 metals, its plasma frequencies missed the measured ones by 13% in the median and were mostly too high, most of all in the magnets Fe and FeSn, at 1.7 and 2.6 times the measured."}, "notes": ["BoltzTraP2 interpolated the bands from 559 irreducible k-points. The sums over the Fermi surface are at 300 K, without spin–orbit coupling. The plasma frequency is Drude's, unscreened. All electrons are taken to have one mean free path λ, which isn't calculated. Correlations that make electrons heavier are left out."], "values": {"plasma_frequency_eV": 6.13, "rms_fermi_velocity_1e5_m_per_s": 6.08, "resistivity_times_mean_free_path_1e-16_ohm_m2": 8.76, "lowest_plasma_frequency_eV": 5.93, "highest_plasma_frequency_eV": 6.45, "resistivity_times_mean_free_path_along_best_axis_1e-16_ohm_m2": 8.12, "resistivity_times_mean_free_path_along_worst_axis_1e-16_ohm_m2": 9.24}, "structure": {"cell": {"a": 3.808, "b": 3.828, "c": 3.879}, "sites": [["Mo", "1a", 0, 0, 0], ["Ru", "1f", 0.5, 0.5, 0], ["Rh", "1g", 0, 0.5, 0.5], ["Ir", "1d", 0.5, 0, 0.5]], "relaxed_in": "r²SCAN", "starting_structure": "a calculated one from the Alexandria database"}, "ground_state": {"method": "r²SCAN", "program": "dft", "energy_above_hull_meV_per_atom": 73, "magnetic_order": "none"}, "notes_on_the_results": {"notes": ["The plasma frequency is 6.45 eV along c, 6.00 along b and 5.93 along a, with a root mean square of 6.13. On their own k-mesh, these sums have 0.55 states per eV and atom at the Fermi level.", "The resistivity times λ is 8.12 × 10⁻¹⁶ Ω m² along c, 9.01 along b and 9.24 along a, with a harmonic mean of 8.76."]}, "run_times": {"this_property": ["r²SCAN single point with band energies, 3 runs (4 atoms, 700 k-points): from 17 s (bands at 225 k-points) to 23 s (bands at 559 k-points) on 4 vCPUs (Intel Xeon), summing to 61 s.", "BoltzTraP2, band interpolation and Boltzmann transport, 2 runs (4 atoms, 9 bands): 18 s (225 irreducible k-points) and 20 s (559 irreducible k-points) on 4 vCPUs (AMD EPYC).", "Together these used 6.6 vCPU-minutes."]}}